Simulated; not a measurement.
{"formula": "LaRhAuSi2", "space_group": "I-4m2", "property": "electric field gradients and quadrupole couplings", "method": {"name": "r²SCAN", "program": "dft", "known_error": "These runs use's own PAW data, which differ from the ground state's."}, "notes": ["The gradients are for atoms at rest. Vzz is the tensor's principal value of largest size. A coupling is the size of eQVzz/h, for the isotope's tabulated quadrupole moment Q (Stone, IAEA, INDC(NDS)-0833, 2021).", "Spin–orbit coupling is left out, which can move the gradients at and beside Au. In our tests it moved some heavy elements' by next to nothing, and Bi's in Bi₂Se₃ by over half."], "caution": "Some of these results are doubtful; see the notes after them.", "structure": {"cell": {"a": 4.276, "c": 10.11}, "sites": [["La", "2a", 0, 0, 0], ["Rh", "2c", 0, 0.5, 0.25], ["Au", "2d", 0, 0.5, 0.75], ["Si", "4e", 0, 0, 0.3798]], "relaxed_in": "r²SCAN", "starting_structure": "a calculated one from the Open Quantum Materials Database"}, "values": {"sites": {"La": {"Vzz_1e21_V_per_m2": -0.56, "asymmetry": 0.0, "isotope": "139La", "quadrupole_coupling_size_MHz": 2.78, "highest_NQR_line_MHz": 0.596}, "Rh": {"Vzz_1e21_V_per_m2": -1.75, "asymmetry": 0.0}, "Au": {"Vzz_1e21_V_per_m2": 1.09, "asymmetry": 0.0, "Vzz_axis": "along c", "isotope": "197Au", "quadrupole_coupling_size_MHz": 14.4, "highest_NQR_line_MHz": 7.21}, "Si": {"Vzz_1e21_V_per_m2": -1.97, "asymmetry": 0.71}}}, "ground_state": {"method": "r²SCAN", "program": "dft", "energy_above_hull_meV_per_atom": 99, "magnetic_order": "none"}, "notes_on_the_results": {"notes": ["By Löwdin's projections in the DFT code, Au's d orbitals hold 9.51 electrons, and dxy + dx²−y² − (dxz + dyz)/2 − dz² is +0.02, with z along the axis of Vzz. These counts move charge from anions to cations, so they compare only between sites with like neighbours, and to about 0.03 electron. A positive imbalance makes Vzz more positive, but uneven p orbitals, which aren't counted, often outweigh it.", "The gradient at Au is less sure than the known error says. Those of linear gold(I) were 11 to 38% too small, and those of square-planar gold(III) up to 1.9 mm/s off, most of all where the measured one is near zero.", "At La, Rh and Si, a coarser mesh of k-points may change the gradient by up to a quarter, or by 0.04 × 10²¹ V/m² where it is small."]}, "run_times": {"this_property": ["r²SCAN single point with electric field gradients (5 atoms, 4,608 k-points): 33 s on 4 vCPUs (Intel Xeon).", "r²SCAN single point with electric field gradients on a coarser k-mesh as a check (5 atoms, 2,025 k-points): 17 s on 4 vCPUs (Intel Xeon).", "r²SCAN single point (5 atoms, 972 k-points): 8 s on 4 vCPUs (AMD EPYC).", "Together these used 3.9 vCPU-minutes."]}}